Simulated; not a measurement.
{"formula": "CaFe4Sb12", "space_group": "Im-3", "property": "the elastic constants, and the bulk, shear and Young's moduli, in HSE06", "method": {"name": "small strains in HSE06, starting from the crystal as relaxed in HSE06", "program": "dft", "run_in": "HSE06", "by_quantity": ["elastic constant C₁₁, elastic constant C₁₂, elastic constant C₁₃, elastic constant C₃₃, elastic constant C₄₄, elastic constant C₆₆, isotropic Poisson's ratio, isotropic shear modulus, isotropic Young's modulus: HSE06; perhaps far from converged in the k-mesh"], "in_general": "The crystal is relaxed in HSE06, with D3 dispersion if its ground state is in HSE06+D3 or has layers, chains or molecules, and strained slightly along each independent direction, in its magnetic order. Each cell's atoms are relaxed on a coarse k-mesh, and r²SCAN's change of stress on a fine one corrects for that, except in magnetic, correlated or nearly gapless insulators. The moduli are Hill's means at 0 K. The DFT code relaxes the crystal and each strained cell's atoms, and gives the stresses. Our own scripts combine them and fit the constants.", "caveats": ["A hybrid's shear constants of a metal may be far from converged on this k-mesh, and any instability may be the mesh's. In one test in PBE0, C₁₁ − C₁₂ ran from −29 to +86 GPa over five meshes.", "Those differ slightly, which adds to the error of any difference between the runs, and can by itself fail a check."]}, "caution": "Some of these results are doubtful; see the notes after them.", "values": {"bulk_modulus_in_HSE06_in_GPa": 71, "shear_modulus_in_HSE06_in_GPa": 48, "Young's_modulus_in_HSE06_in_GPa": 117}, "structure": {"cell": {"a": 9.27}, "sites": [["Ca", "2a", 0, 0, 0], ["Fe", "8c", 0.25, 0.25, 0.25], ["Sb", "24g", 0, 0.1565, 0.3397]], "relaxed_in": "HSE06", "starting_structure": "a calculated one from the Materials Project"}, "notes_on_the_results": {"notes": ["The DFT code strained the relaxed crystal in HSE06. Its largest moment is 2.18 μB. Its stresses are corrected for a coarse k-mesh by runs of r²SCAN. r²SCAN has next to no gap there, so that correction is rough. In our tests on six metals, a third fewer k-points along each axis of the coarse mesh moved the bulk modulus by up to 1% and the shear modulus by up to 17%. None of the six had moments, and a magnet's moduli may move more. HSE06 is poor for d metals. In a magnetic alloy or element, HSE06 has several states of the d orbitals, and one of lower symmetry may lie below this one. In our tests in HSE06 one did in four of eight such metals, by 0.04 to 0.21 eV per atom.", "Elastic constants in GPa (atoms relaxed under strains of about 2%): C₁₁ = 161, C₁₂ = 26.6, C₄₄ = 38.0.", "A polycrystal, by Hill's mean: bulk modulus 71.2 GPa, shear modulus 47.8 GPa, Young's modulus 117 GPa, Poisson's ratio 0.23.", "Held at HSE06's lattice and not its own, and with its atoms relaxed, r²SCAN gives a bulk modulus of 62.9 GPa and a shear modulus of 51.2 GPa."], "on_the_method": {"caveats": ["The DFT code strained the relaxed crystal in HSE06. Its largest moment is 2.18 μB. Its stresses are corrected for a coarse k-mesh by runs of r²SCAN.", "r²SCAN has next to no gap there, so that correction is rough. In our tests on six metals, a third fewer k-points along each axis of the coarse mesh moved the bulk modulus by up to 1% and the shear modulus by up to 17%.", "None of the six had moments, and a magnet's moduli may move more. HSE06 is poor for d metals. In a magnetic alloy or element, HSE06 has several states of the d orbitals, and one of lower symmetry may lie below this one. In our tests in HSE06 one did in four of eight such metals, by 0.04 to 0.21 eV per atom."]}}, "run_times": {"this_calculation": ["r²SCAN relaxation in a fixed cell for the elastic constants, 3 runs (34 atoms, 5×5×5 k-mesh, spin-polarised): from 3.0 min to 12 min (both of those: 5 steps) on 16 vCPUs (AMD EPYC), summing to 26 min.", "HSE06 relaxation in a fixed cell for the elastic constants, 3 runs (34 atoms, 4 k-points, spin-polarised, 4 steps): 16 to 36 min each on 32 vCPUs, summing to 79 min.", "r²SCAN single point for the elastic constants, 3 runs (34 atoms, 4 k-points, spin-polarised): 15 to 23 s each on 4 vCPUs (AMD EPYC), summing to 58 s.", "r²SCAN single point for the elastic constants, 3 runs (34 atoms, 5×5×5 k-mesh, spin-polarised): 75 s to 3.8 min each on 16 vCPUs, summing to 7.5 min.", "Together these used 51 vCPU-hours."]}}